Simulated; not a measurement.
{"material": "V₃Pd on InAlP₂(110)", "family": "metallic compounds on III–V and II–VI semiconductors", "design": {"semiconductor": "InAlP2", "face": "(110)", "contact": "V3Pd"}, "name": "V₃Pd on InAlP₂(110)", "semiconductor": "InAlP2", "semiconductor_face": "(110)", "contact": "V3Pd", "contact_structure": "relaxed from COD 1523039", "contact_space_group": "Pm-3n", "spin": "none, so any magnetic order is left out", "terminating_element": null, "segregated_element": null, "method": "Periodic cells of alternating semiconductor and contact, each with two interfaces and its own orientation of the contact, which takes the strain. The learned potential PET-MAD chose each cell's endings and arrangement. Our DFT code then relaxed all but the semiconductor's middle in r²SCAN (PAW, 480 eV). A barrier joins r²SCAN's Fermi level to the bulk's HSE06 band edges through the electrostatic potential in that middle, with spin–orbit coupling in the valence edge. It and the interface energy are means of the cell's two interfaces. The interface energy is against the bulk semiconductor and the strained contact, whose strain energy is the learned potential's, at the chemical potentials given, which are in the middle of any range that is left free, and against the pure element for any added atoms. That with no reservoir has each cell at the potentials that favour it least, of those that the two crystals allow with the difference between the two mixed elements held as given. A relaxation has settled once its forces are under 0.12 eV/Å and the next step promises under 0.03 eV, or once they are under 0.35 eV/Å and two steps have gained under 0.03 eV.", "check_against_measurements": {"summary": "This method failed its comparison with measurements on such contacts. Against 47 published barriers of cleanly laid contacts on III–V crystals, nearly all pure metals and two on an antimony-covered face, it was 0.30 eV off (root mean square), and 0.19 eV too low on average. The difference between two contacts on one crystal was 0.22 eV off, which is worse than the 0.17 eV of predicting none, though the difference between two semiconductors under one metal did beat that. These compounds, the ordered alloys and interface energies are unchecked. So these values are this method's, and aren't known to be a real contact's.", "properties": {}}, "notes": ["every interface is clean and at 0 K; the search lets the outer 3 to 4 Å of each crystal mix, which for a reactive metal can take up most or all of the contact, as that may be only 11 Å thick", "the search is short and can miss the lowest arrangement, and the barriers have no image lowering or band bending", "the k-mesh is shifted to leave out the zone's centre, so states at a band's very edge aren't sampled; a negative barrier means that the Fermi level lies in the band, and its size is rough", "VASP supplied the band edges' small steps from the k-mesh to the true extrema, and the spin–orbit shift", "the two mixed elements' chemical potentials differ as the energies of formation of InP and AlP do, or as nearly as the contact allows", "InAlP₂ is an ordered crystal, which stands for the alloy with equal parts"], "caution": "Some of these results are doubtful; see the notes after them.", "electron_barrier_eV": 0.93, "hole_barrier_eV": 1.3, "hse06_band_gap_eV": 2.23, "interface_energy_J_per_m2": 0.35, "interface_energy_with_no_reservoir_J_per_m2": 0.58, "values_are": "means over the cells", "cells_without_a_result": 0, "barrier_standard_error_eV": 0.13, "barrier_standard_error_is": "from the difference between a cell's two interfaces", "chemical_potentials_against_the_elements_eV": {"In": -0.36, "Al": -1.1, "P": -0.36, "V": -0.09, "Pd": -0.28}, "cells": [{"contact_face": "(110)", "contact_strains_percent": [-2.8, -3.1], "area_angstrom2": 91.3, "formula": "Al24In25P54Pd24V71", "electron_barrier_eV": 0.96, "hole_barrier_eV": 1.28, "interface_energy_J_per_m2": 0.31, "rough_electron_barriers_at_the_semiconductors_upper_and_lower_faces_from_the_field_in_its_middle_eV": [1.13, 0.79], "k_mesh": [4, 2, 1], "largest_force_eV_per_angstrom": 0.063, "relaxation_settled": true, "thickest_mixed_layer_angstrom": 2.0, "contact_atoms": 95, "contact_atoms_over_3.6_angstrom_from_the_semiconductors": 58, "structure_from_the_learned_potential": {"lattice_angstrom": [[8.024, 0.0, 0.0], [0.0, 11.384, 0.0], [-0.96, 5.024, 39.192]], "species": ["Pd", "Pd", "Pd", "Pd", "Pd", "Pd", "V", "V", "V", "V", "V", "V", "V", "V", "V", "V", "V", "V", "P", "V", "V", "V", "V", "V", "P", "P", "P", "P", "P", "P", "Al", "P", "P", "P", "Al", "Al", "Al", "In", "In", "In", "In", "P", "P", "P", "P", "Al", "P", "Al", "P", "Al", "P", "Al", "P", "In", "In", "In", "In", "P", "P", "P", "P", "Al", "P", "Al", "P", "Al", "P", "Al", "P", "In", "In", "In", "In", "P", "P", "P", "P", "Al", "P", "Al", "P", "Al", "P", "Al", "P", "In", "In", "In", "In", "P", "P", "P", "P", "Al", "P", "Al", "P", "Al", "P", "Al", "P", "P", "P", "P", "P", "In", "In", "In", "In", "Al", "Al", "P", "Al", "P", "P", "Al", "P", "In", "In", "Pd", "P", "In", "In", "In", "P", "P", "Pd", "Pd", "Pd", "Pd", "Pd", "P", "V", "V", "V", "V", "V", "V", "V", "V", "V", "V", "V", "V", "V", "V", "V", "V", "V", "V", "Pd", "Pd", "Pd", "Pd", "Pd", "Pd", "V", "V", "V", "V", "V", "V", "V", "V", "V", "V", "V", "V", "V", "V", "V", "V", "V", "V", "Pd", "Pd", "Pd", "Pd", "Pd", "Pd", "V", "V", "V", "V", "V", "V", "V", "V", "V", "V", "V", "V", "V", "V", "V", "V", "V", "V"], "cartesian_positions_angstrom": [[4.35, 9.425, -15.124], [1.741, 1.896, -15.031], [6.987, 5.596, -15.055], [3.087, 5.603, -15.068], [5.774, 1.896, -15.012], [0.39, 9.456, -15.004], [1.01, 7.051, -14.236], [6.427, 7.966, -14.242], [3.81, 0.496, -14.213], [1.071, 4.286, -14.142], [3.703, 3.301, -14.136], [6.316, 10.836, -14.12], [3.582, 7.445, -13.464], [1.123, 11.38, -13.392], [7.773, 1.918, -13.324], [2.453, 9.48, -13.269], [6.303, 3.802, -13.262], [5.089, 5.809, -13.006], [5.067, 9.142, -12.753], [7.659, 6.153, -12.542], [7.5, 8.91, -12.39], [2.355, 5.279, -12.319], [5.18, 1.528, -12.269], [2.262, 2.343, -12.252], [7.212, 11.366, -12.035], [3.127, 11.451, -12.033], [1.586, 7.705, -11.947], [0.339, 3.848, -11.892], [4.268, 3.748, -11.847], [6.294, 6.922, -10.581], [4.236, 5.643, -10.211], [2.129, 6.761, -9.988], [1.844, 1.482, -9.936], [5.823, 1.396, -9.899], [0.121, 5.457, -9.948], [7.867, 11.595, -9.75], [3.812, 11.573, -9.738], [6.064, 8.365, -8.224], [2.034, 8.52, -8.03], [2.022, 2.951, -7.959], [5.908, 2.922, -7.952], [4.004, 4.541, -8.067], [4.068, 9.979, -8.021], [8.008, 10.001, -8.012], [7.969, 4.359, -7.922], [0.0, 0.0, -6.018], [6.018, 6.986, -6.018], [0.0, 5.692, -6.018], [6.018, 1.294, -6.018], [4.012, 0.0, -6.018], [2.006, 6.986, -6.018], [4.012, 5.692, -6.018], [2.006, 1.294, -6.018], [6.018, 8.538, -4.012], [6.018, 2.846, -4.012], [2.006, 8.538, -4.012], [2.006, 2.846, -4.012], [0.0, 10.09, -4.012], [0.0, 4.398, -4.012], [4.012, 10.09, -4.012], [4.012, 4.398, -4.012], [0.0, 0.0, -2.006], [6.018, 6.986, -2.006], [0.0, 5.692, -2.006], [6.018, 1.294, -2.006], [4.012, 0.0, -2.006], [2.006, 6.986, -2.006], [4.012, 5.692, -2.006], [2.006, 1.294, -2.006], [6.018, 8.538, 0.0], [6.018, 2.846, 0.0], [2.006, 8.538, 0.0], [2.006, 2.846, 0.0], [0.0, 10.09, 0.0], [0.0, 4.398, 0.0], [4.012, 10.09, 0.0], [4.012, 4.398, 0.0], [0.0, 0.0, 2.006], [6.018, 6.986, 2.006], [0.0, 5.692, 2.006], [6.018, 1.294, 2.006], [4.012, 0.0, 2.006], [2.006, 6.986, 2.006], [4.012, 5.692, 2.006], [2.006, 1.294, 2.006], [6.018, 8.538, 4.012], [6.018, 2.846, 4.012], [2.006, 8.538, 4.012], [2.006, 2.846, 4.012], [0.0, 10.09, 4.012], [0.0, 4.398, 4.012], [4.012, 10.09, 4.012], [4.012, 4.398, 4.012], [0.0, 0.0, 6.018], [6.018, 6.986, 6.018], [0.0, 5.692, 6.018], [6.018, 1.294, 6.018], [4.012, 0.0, 6.018], [2.006, 6.986, 6.018], [4.012, 5.692, 6.018], [2.006, 1.294, 6.018], [4.022, 4.355, 7.942], [0.018, 10.045, 7.994], [7.999, 4.37, 8.007], [3.99, 10.152, 8.115], [5.976, 8.565, 8.018], [2.006, 2.85, 8.033], [6.022, 2.816, 8.038], [2.032, 8.52, 8.057], [0.173, 11.438, 9.901], [3.985, 5.495, 10.01], [5.919, 6.914, 9.955], [7.974, 5.643, 10.005], [1.996, 6.851, 9.989], [6.13, 1.242, 10.044], [3.967, 11.537, 10.125], [2.01, 1.524, 10.158], [3.905, 3.599, 11.993], [5.667, 8.345, 12.002], [1.328, 2.679, 12.169], [0.045, 4.813, 12.31], [0.894, 10.464, 12.34], [6.631, 2.323, 12.316], [1.37, 7.437, 12.366], [3.928, 10.699, 12.386], [3.989, 6.271, 13.286], [6.034, 4.952, 13.594], [3.424, 8.69, 13.61], [2.067, 4.969, 13.638], [4.654, 1.235, 13.66], [7.502, 8.728, 13.822], [0.864, 1.226, 14.098], [5.488, 10.227, 14.492], [2.677, 11.114, 14.567], [0.051, 3.449, 14.552], [2.763, 2.649, 14.653], [0.051, 6.326, 14.645], [5.469, 7.349, 14.784], [6.786, 1.198, 15.346], [5.432, 3.069, 15.399], [0.153, 10.702, 15.423], [2.728, 6.868, 15.448], [1.48, 8.78, 15.456], [4.092, 4.944, 15.47], [4.124, 9.274, 16.202], [6.773, 5.433, 16.263], [1.42, 4.485, 16.269], [4.092, 0.701, 16.276], [1.461, 1.667, 16.362], [6.786, 8.31, 16.391], [7.435, 3.061, 17.17], [2.11, 10.665, 17.205], [4.748, 6.865, 17.225], [3.459, 3.09, 17.227], [6.13, 10.694, 17.132], [0.749, 6.866, 17.192], [5.465, 4.517, 18.075], [0.099, 0.71, 18.071], [2.774, 8.301, 18.052], [5.435, 1.65, 18.039], [0.087, 9.24, 18.056], [2.749, 5.441, 18.08], [2.774, 1.179, 18.93], [5.435, 8.782, 18.906], [0.093, 4.967, 18.918], [4.124, 10.669, 18.896], [6.772, 6.863, 18.942], [1.424, 3.085, 18.932], [4.101, 3.557, 19.809], [6.768, 11.137, 19.755], [1.423, 7.344, 19.774], [6.781, 2.617, 19.77], [1.441, 10.206, 19.788], [4.108, 6.399, 19.804], [4.774, 1.185, 20.645], [7.44, 8.777, 20.644], [2.092, 4.982, 20.678], [0.749, 1.181, 20.655], [3.435, 8.775, 20.641], [6.122, 4.981, 20.676], [2.779, 2.619, 21.537], [5.438, 10.19, 21.532], [0.102, 6.419, 21.575], [2.75, 11.139, 21.542], [5.435, 7.347, 21.567], [0.078, 3.55, 21.581], [0.076, 10.659, 22.419], [2.782, 6.893, 22.409], [5.465, 3.081, 22.415], [1.422, 8.761, 22.373], [4.13, 4.998, 22.421], [6.764, 1.172, 22.389], [1.371, 1.644, 23.224], [4.086, 9.223, 23.238], [6.763, 5.454, 23.271], [4.089, 0.684, 23.192], [6.808, 8.313, 23.238], [1.425, 4.535, 23.244]]}, "structure_relaxed_in_r2scan": {"lattice_angstrom": [[8.024, 0.0, 0.0], [0.0, 11.384, 0.0], [-0.952, 5.054, 39.191]], "species": ["Pd", "Pd", "Pd", "Pd", "Pd", "Pd", "V", "V", "V", "V", "V", "V", "V", "V", "V", "V", "V", "V", "P", "V", "V", "V", "V", "V", "P", "P", "P", "P", "P", "P", "Al", "P", "P", "P", "Al", "Al", "Al", "In", "In", "In", "In", "P", "P", "P", "P", "Al", "P", "Al", "P", "Al", "P", "Al", "P", "In", "In", "In", "In", "P", "P", "P", "P", "Al", "P", "Al", "P", "Al", "P", "Al", "P", "In", "In", "In", "In", "P", "P", "P", "P", "Al", "P", "Al", "P", "Al", "P", "Al", "P", "In", "In", "In", "In", "P", "P", "P", "P", "Al", "P", "Al", "P", "Al", "P", "Al", "P", "P", "P", "P", "P", "In", "In", "In", "In", "Al", "Al", "P", "Al", "P", "P", "Al", "P", "In", "In", "Pd", "P", "In", "In", "In", "P", "P", "Pd", "Pd", "Pd", "Pd", "Pd", "P", "V", "V", "V", "V", "V", "V", "V", "V", "V", "V", "V", "V", "V", "V", "V", "V", "V", "V", "Pd", "Pd", "Pd", "Pd", "Pd", "Pd", "V", "V", "V", "V", "V", "V", "V", "V", "V", "V", "V", "V", "V", "V", "V", "V", "V", "V", "Pd", "Pd", "Pd", "Pd", "Pd", "Pd", "V", "V", "V", "V", "V", "V", "V", "V", "V", "V", "V", "V", "V", "V", "V", "V", "V", "V"], "cartesian_positions_angstrom": [[4.356, 9.417, -15.126], [1.761, 1.871, -15.022], [7.026, 5.579, -15.084], [3.052, 5.56, -15.072], [5.766, 1.863, -15.017], [0.369, 9.431, -15.003], [1.052, 7.081, -14.231], [6.384, 7.919, -14.214], [3.79, 0.445, -14.226], [1.028, 4.24, -14.143], [3.741, 3.303, -14.113], [6.341, 10.83, -14.13], [3.558, 7.434, -13.445], [1.114, 11.396, -13.384], [7.796, 1.922, -13.313], [2.427, 9.466, -13.261], [6.272, 3.762, -13.226], [5.092, 5.711, -13.122], [5.01, 9.165, -12.757], [7.627, 6.174, -12.532], [7.408, 8.806, -12.352], [2.368, 5.27, -12.319], [5.161, 1.568, -12.287], [2.21, 2.367, -12.239], [7.189, 11.352, -12.03], [3.13, 11.476, -12.033], [1.574, 7.689, -11.948], [0.328, 3.877, -11.886], [4.228, 3.748, -11.816], [6.314, 6.991, -10.542], [4.257, 5.679, -10.257], [2.12, 6.752, -10.006], [1.831, 1.463, -9.929], [5.803, 1.395, -9.89], [0.106, 5.472, -9.945], [7.847, 11.596, -9.751], [3.81, 11.569, -9.736], [6.082, 8.379, -8.203], [2.038, 8.512, -8.029], [2.03, 2.957, -7.962], [5.889, 2.929, -7.954], [4.003, 4.565, -8.085], [4.066, 9.976, -8.02], [8.022, 10.012, -8.011], [7.964, 4.356, -7.922], [0.0, 0.0, -6.018], [6.018, 6.986, -6.018], [0.0, 5.692, -6.018], [6.018, 1.294, -6.018], [4.012, 0.0, -6.018], [2.006, 6.986, -6.018], [4.012, 5.692, -6.018], [2.006, 1.294, -6.018], [6.018, 8.538, -4.012], [6.018, 2.846, -4.012], [2.006, 8.538, -4.012], [2.006, 2.846, -4.012], [0.0, 10.09, -4.012], [0.0, 4.398, -4.012], [4.012, 10.09, -4.012], [4.012, 4.398, -4.012], [0.0, 0.0, -2.006], [6.018, 6.986, -2.006], [0.0, 5.692, -2.006], [6.018, 1.294, -2.006], [4.012, 0.0, -2.006], [2.006, 6.986, -2.006], [4.012, 5.692, -2.006], [2.006, 1.294, -2.006], [6.018, 8.538, 0.0], [6.018, 2.846, 0.0], [2.006, 8.538, 0.0], [2.006, 2.846, 0.0], [0.0, 10.09, 0.0], [0.0, 4.398, 0.0], [4.012, 10.09, 0.0], [4.012, 4.398, 0.0], [0.0, 0.0, 2.006], [6.018, 6.986, 2.006], [0.0, 5.692, 2.006], [6.018, 1.294, 2.006], [4.012, 0.0, 2.006], [2.006, 6.986, 2.006], [4.012, 5.692, 2.006], [2.006, 1.294, 2.006], [6.018, 8.538, 4.012], [6.018, 2.846, 4.012], [2.006, 8.538, 4.012], [2.006, 2.846, 4.012], [0.0, 10.09, 4.012], [0.0, 4.398, 4.012], [4.012, 10.09, 4.012], [4.012, 4.398, 4.012], [0.0, 0.0, 6.018], [6.018, 6.986, 6.018], [0.0, 5.692, 6.018], [6.018, 1.294, 6.018], [4.012, 0.0, 6.018], [2.006, 6.986, 6.018], [4.012, 5.692, 6.018], [2.006, 1.294, 6.018], [4.028, 4.358, 7.942], [0.013, 10.038, 7.986], [7.999, 4.371, 8.007], [3.995, 10.137, 8.106], [5.979, 8.55, 8.023], [2.01, 2.858, 8.018], [6.025, 2.809, 8.05], [2.028, 8.515, 8.068], [0.184, 11.426, 9.896], [3.986, 5.496, 10.01], [5.931, 6.913, 9.977], [7.984, 5.63, 10.019], [1.99, 6.867, 10.027], [6.128, 1.229, 10.049], [3.979, 11.514, 10.115], [2.025, 1.506, 10.121], [3.904, 3.584, 12.018], [5.706, 8.395, 11.992], [1.343, 2.613, 12.169], [0.051, 4.745, 12.322], [0.848, 10.455, 12.354], [6.617, 2.318, 12.321], [1.366, 7.427, 12.426], [3.93, 10.729, 12.41], [4.012, 6.292, 13.353], [6.085, 5.03, 13.601], [3.459, 8.703, 13.596], [2.082, 4.967, 13.563], [4.635, 1.289, 13.695], [7.49, 8.72, 13.856], [0.866, 1.245, 14.123], [5.5, 10.272, 14.443], [2.658, 11.143, 14.56], [0.066, 3.437, 14.546], [2.732, 2.704, 14.726], [0.125, 6.313, 14.736], [5.504, 7.382, 14.79], [6.78, 1.217, 15.364], [5.454, 3.106, 15.392], [0.16, 10.734, 15.445], [2.706, 6.854, 15.416], [1.493, 8.798, 15.451], [4.064, 4.931, 15.443], [4.119, 9.293, 16.178], [6.76, 5.434, 16.283], [1.429, 4.506, 16.238], [4.1, 0.717, 16.292], [1.414, 1.648, 16.413], [6.795, 8.31, 16.404], [7.433, 3.086, 17.187], [2.122, 10.668, 17.224], [4.748, 6.883, 17.214], [3.455, 3.081, 17.24], [6.117, 10.688, 17.121], [0.754, 6.884, 17.223], [5.441, 4.524, 18.076], [0.088, 0.712, 18.093], [2.777, 8.297, 18.041], [5.446, 1.656, 18.056], [0.099, 9.253, 18.063], [2.763, 5.448, 18.094], [2.78, 1.187, 18.939], [5.442, 8.792, 18.899], [0.098, 4.987, 18.921], [4.124, 10.68, 18.9], [6.772, 6.864, 18.947], [1.433, 3.09, 18.936], [4.109, 3.557, 19.811], [6.766, 11.141, 19.748], [1.43, 7.342, 19.789], [6.777, 2.628, 19.776], [1.438, 10.203, 19.785], [4.11, 6.408, 19.799], [4.779, 1.183, 20.663], [7.444, 8.778, 20.65], [2.096, 4.982, 20.692], [0.745, 1.178, 20.656], [3.448, 8.787, 20.642], [6.133, 4.988, 20.684], [2.769, 2.612, 21.539], [5.446, 10.195, 21.536], [0.107, 6.427, 21.582], [2.758, 11.141, 21.553], [5.44, 7.354, 21.574], [0.081, 3.551, 21.591], [0.096, 10.672, 22.417], [2.795, 6.892, 22.414], [5.446, 3.079, 22.412], [1.429, 8.764, 22.38], [4.134, 5.001, 22.414], [6.775, 1.181, 22.409], [1.393, 1.661, 23.226], [4.103, 9.24, 23.246], [6.78, 5.462, 23.285], [4.083, 0.676, 23.24], [6.81, 8.309, 23.251], [1.411, 4.517, 23.253]]}}, {"contact_face": "(110)", "contact_strains_percent": [3.1, 2.8], "area_angstrom2": 68.5, "formula": "Al20In19P44Pd20V53", "electron_barrier_eV": 0.9, "hole_barrier_eV": 1.33, "interface_energy_J_per_m2": 0.39, "rough_electron_barriers_at_the_semiconductors_upper_and_lower_faces_from_the_field_in_its_middle_eV": [0.72, 1.09], "k_mesh": [4, 4, 1], "largest_force_eV_per_angstrom": 0.091, "relaxation_settled": true, "thickest_mixed_layer_angstrom": 0.7, "contact_atoms": 73, "contact_atoms_over_3.6_angstrom_from_the_semiconductors": 48, "structure_from_the_learned_potential": {"lattice_angstrom": [[4.012, 5.692, 0.0], [-8.024, 5.692, 0.0], [-0.665, -0.289, 41.682]], "species": ["Pd", "Pd", "Pd", "Pd", "V", "V", "V", "V", "V", "V", "V", "V", "V", "V", "V", "V", "Pd", "Pd", "Pd", "P", "Pd", "P", "P", "Al", "P", "Al", "P", "In", "In", "P", "P", "In", "Al", "P", "P", "P", "Al", "Al", "In", "In", "P", "In", "P", "P", "Al", "P", "Al", "P", "Al", "P", "In", "In", "In", "P", "P", "P", "Al", "P", "Al", "P", "Al", "P", "In", "In", "In", "P", "P", "P", "Al", "P", "Al", "P", "Al", "P", "In", "In", "In", "P", "P", "P", "Al", "P", "Al", "P", "Al", "P", "P", "P", "P", "In", "In", "In", "Al", "Al", "P", "Al", "P", "P", "P", "P", "In", "V", "P", "V", "V", "V", "V", "P", "Pd", "Pd", "Pd", "Pd", "V", "V", "V", "V", "V", "V", "V", "V", "V", "V", "V", "V", "Pd", "Pd", "Pd", "Pd", "V", "V", "V", "V", "V", "V", "V", "V", "V", "V", "V", "V", "Pd", "Pd", "Pd", "Pd", "V", "V", "V", "V", "V", "V", "V", "V", "V", "V", "V", "V"], "cartesian_positions_angstrom": [[-1.361, 9.457, -18.38], [-1.34, 5.214, -18.313], [2.663, 6.574, -18.29], [-5.338, 8.043, -18.232], [-2.835, 7.345, -17.526], [1.154, 4.449, -17.467], [0.203, 7.374, -17.477], [-3.835, 10.2, -17.396], [-3.427, 4.438, -16.735], [-1.311, 3.02, -16.702], [-5.406, 5.844, -16.634], [0.69, 1.546, -16.602], [-1.821, 8.778, -15.92], [-0.819, 6.004, -15.889], [2.133, 5.777, -15.849], [-4.742, 8.88, -15.763], [-3.38, 6.627, -15.038], [0.686, 3.705, -14.957], [0.85, 7.997, -14.771], [-2.117, 4.474, -14.754], [-3.302, 10.9, -14.701], [-0.757, 1.67, -14.569], [-5.739, 7.138, -14.48], [-4.734, 4.667, -14.139], [-1.428, 7.548, -13.959], [0.342, 5.804, -13.605], [-3.911, 10.15, -12.32], [-5.876, 8.569, -12.184], [-2.057, 2.897, -12.175], [-4.088, 4.401, -11.85], [0.052, 4.342, -11.826], [-2.079, 8.566, -11.68], [-3.995, 11.366, -10.225], [2.032, 6.992, -10.143], [-6.027, 7.027, -10.134], [-2.007, 6.893, -9.87], [-4.063, 5.719, -9.942], [0.052, 5.687, -9.902], [-1.992, 2.818, -8.068], [-5.993, 8.526, -8.059], [-4.018, 10.142, -8.112], [-2.035, 8.575, -7.965], [-4.012, 4.372, -7.992], [0.019, 4.362, -7.96], [-4.012, 5.692, -6.018], [-2.006, 6.986, -6.018], [-8.024, 5.692, -6.018], [-6.018, 6.986, -6.018], [0.0, 5.692, -6.018], [2.006, 6.986, -6.018], [-2.006, 8.538, -4.012], [2.006, 2.846, -4.012], [-2.006, 2.846, -4.012], [-4.012, 4.398, -4.012], [-4.012, 10.09, -4.012], [0.0, 4.398, -4.012], [-4.012, 5.692, -2.006], [-2.006, 6.986, -2.006], [-8.024, 5.692, -2.006], [-6.018, 6.986, -2.006], [0.0, 5.692, -2.006], [2.006, 6.986, -2.006], [-2.006, 8.538, 0.0], [2.006, 2.846, 0.0], [-2.006, 2.846, 0.0], [-4.012, 4.398, 0.0], [-4.012, 10.09, 0.0], [0.0, 4.398, 0.0], [-4.012, 5.692, 2.006], [-2.006, 6.986, 2.006], [-8.024, 5.692, 2.006], [-6.018, 6.986, 2.006], [0.0, 5.692, 2.006], [2.006, 6.986, 2.006], [-2.006, 8.538, 4.012], [2.006, 2.846, 4.012], [-2.006, 2.846, 4.012], [-4.012, 4.398, 4.012], [-4.012, 10.09, 4.012], [0.0, 4.398, 4.012], [-4.012, 5.692, 6.018], [-2.006, 6.986, 6.018], [-8.024, 5.692, 6.018], [-6.018, 6.986, 6.018], [0.0, 5.692, 6.018], [2.006, 6.986, 6.018], [-3.938, 10.017, 7.937], [-0.024, 4.413, 7.976], [-4.063, 4.39, 8.08], [-2.045, 2.904, 7.955], [-6.015, 8.575, 8.004], [-1.973, 8.381, 8.212], [-3.937, 11.47, 9.785], [-0.043, 5.807, 9.899], [2.024, 6.952, 9.939], [-4.02, 5.621, 10.138], [-5.889, 7.103, 10.114], [-2.071, 6.948, 10.515], [0.472, 4.066, 11.387], [-4.024, 9.71, 11.397], [-2.019, 3.039, 11.746], [-6.272, 5.646, 11.968], [-4.48, 4.119, 12.138], [-5.755, 8.378, 12.279], [1.642, 5.701, 12.527], [-2.478, 8.389, 12.533], [-1.117, 5.673, 12.604], [-0.01, 1.235, 12.668], [-3.948, 6.286, 13.281], [0.08, 7.825, 13.466], [-4.129, 10.407, 13.678], [0.073, 3.496, 13.693], [-2.511, 4.332, 14.283], [-6.393, 6.925, 14.353], [-5.538, 4.187, 14.335], [-1.545, 1.37, 14.432], [-1.982, 7.029, 15.038], [-4.034, 8.298, 15.089], [0.045, 5.694, 15.083], [1.993, 4.146, 15.26], [-4.5, 5.614, 15.936], [-3.489, 2.821, 15.98], [-0.515, 2.781, 16.08], [-7.529, 5.566, 16.081], [-2.014, 9.14, 16.779], [1.995, 6.32, 16.858], [-6.028, 7.715, 16.854], [-1.977, 4.936, 16.781], [-4.514, 9.862, 17.613], [-0.5, 7.037, 17.597], [-3.495, 7.04, 17.6], [0.506, 4.185, 17.634], [-6.01, 5.587, 18.449], [-2.008, 2.777, 18.454], [-4.006, 4.189, 18.415], [-0.001, 1.327, 18.492], [-5.52, 8.443, 19.319], [-1.494, 5.615, 19.287], [-2.506, 8.454, 19.288], [1.503, 5.608, 19.334], [-4.01, 6.313, 20.083], [-0.007, 3.467, 20.12], [-4.01, 10.584, 20.116], [0.005, 7.754, 20.086], [-6.51, 7.039, 20.924], [-2.5, 4.195, 20.889], [-5.514, 4.183, 20.866], [-1.511, 1.327, 20.91], [-4.026, 8.445, 21.731], [0.001, 5.604, 21.74], [-2.006, 7.031, 21.715], [2.003, 4.168, 21.758], [-7.525, 5.624, 22.609], [-3.485, 2.756, 22.581], [-4.513, 5.631, 22.593], [-0.505, 2.752, 22.635]]}, "structure_relaxed_in_r2scan": {"lattice_angstrom": [[4.012, 5.692, 0.0], [-8.024, 5.692, 0.0], [-0.715, -0.31, 41.748]], "species": ["Pd", "Pd", "Pd", "Pd", "V", "V", "V", "V", "V", "V", "V", "V", "V", "V", "V", "V", "Pd", "Pd", "Pd", "P", "Pd", "P", "P", "Al", "P", "Al", "P", "In", "In", "P", "P", "In", "Al", "P", "P", "P", "Al", "Al", "In", "In", "P", "In", "P", "P", "Al", "P", "Al", "P", "Al", "P", "In", "In", "In", "P", "P", "P", "Al", "P", "Al", "P", "Al", "P", "In", "In", "In", "P", "P", "P", "Al", "P", "Al", "P", "Al", "P", "In", "In", "In", "P", "P", "P", "Al", "P", "Al", "P", "Al", "P", "P", "P", "P", "In", "In", "In", "Al", "Al", "P", "Al", "P", "P", "P", "P", "In", "V", "P", "V", "V", "V", "V", "P", "Pd", "Pd", "Pd", "Pd", "V", "V", "V", "V", "V", "V", "V", "V", "V", "V", "V", "V", "Pd", "Pd", "Pd", "Pd", "V", "V", "V", "V", "V", "V", "V", "V", "V", "V", "V", "V", "Pd", "Pd", "Pd", "Pd", "V", "V", "V", "V", "V", "V", "V", "V", "V", "V", "V", "V"], "cartesian_positions_angstrom": [[-1.349, 9.425, -18.421], [-1.313, 5.188, -18.357], [2.688, 6.531, -18.316], [-5.3, 8.026, -18.253], [-2.818, 7.265, -17.581], [1.154, 4.406, -17.568], [0.203, 7.337, -17.462], [-3.79, 10.157, -17.436], [-3.388, 4.391, -16.748], [-1.287, 3.02, -16.703], [-5.379, 5.789, -16.631], [0.7, 1.503, -16.613], [-1.769, 8.709, -15.969], [-0.764, 5.976, -15.874], [2.137, 5.768, -15.902], [-4.662, 8.866, -15.768], [-3.328, 6.563, -15.09], [0.806, 3.687, -15.032], [0.88, 7.936, -14.733], [-2.073, 4.396, -14.783], [-3.333, 10.858, -14.712], [-0.734, 1.633, -14.573], [-5.706, 7.138, -14.532], [-4.772, 4.632, -14.154], [-1.387, 7.529, -13.967], [0.304, 5.709, -13.591], [-3.924, 10.116, -12.323], [-5.917, 8.554, -12.228], [-2.082, 2.928, -12.188], [-4.116, 4.426, -11.867], [0.032, 4.325, -11.758], [-2.072, 8.535, -11.696], [-4.016, 11.355, -10.228], [2.01, 7.001, -10.151], [-6.054, 7.029, -10.142], [-2.026, 6.892, -9.859], [-4.092, 5.726, -9.942], [0.037, 5.696, -9.872], [-2.001, 2.814, -8.082], [-6.008, 8.519, -8.071], [-4.035, 10.138, -8.104], [-2.046, 8.579, -7.973], [-4.018, 4.373, -7.991], [0.009, 4.359, -7.943], [-4.012, 5.692, -6.018], [-2.006, 6.986, -6.018], [-8.024, 5.692, -6.018], [-6.018, 6.986, -6.018], [0.0, 5.692, -6.018], [2.006, 6.986, -6.018], [-2.006, 8.538, -4.012], [2.006, 2.846, -4.012], [-2.006, 2.846, -4.012], [-4.012, 4.398, -4.012], [-4.012, 10.09, -4.012], [0.0, 4.398, -4.012], [-4.012, 5.692, -2.006], [-2.006, 6.986, -2.006], [-8.024, 5.692, -2.006], [-6.018, 6.986, -2.006], [0.0, 5.692, -2.006], [2.006, 6.986, -2.006], [-2.006, 8.538, 0.0], [2.006, 2.846, 0.0], [-2.006, 2.846, 0.0], [-4.012, 4.398, 0.0], [-4.012, 10.09, 0.0], [0.0, 4.398, 0.0], [-4.012, 5.692, 2.006], [-2.006, 6.986, 2.006], [-8.024, 5.692, 2.006], [-6.018, 6.986, 2.006], [0.0, 5.692, 2.006], [2.006, 6.986, 2.006], [-2.006, 8.538, 4.012], [2.006, 2.846, 4.012], [-2.006, 2.846, 4.012], [-4.012, 4.398, 4.012], [-4.012, 10.09, 4.012], [0.0, 4.398, 4.012], [-4.012, 5.692, 6.018], [-2.006, 6.986, 6.018], [-8.024, 5.692, 6.018], [-6.018, 6.986, 6.018], [0.0, 5.692, 6.018], [2.006, 6.986, 6.018], [-3.932, 10.067, 7.982], [0.01, 4.414, 7.972], [-4.042, 4.436, 8.091], [-2.028, 2.941, 7.919], [-5.98, 8.574, 8.006], [-1.958, 8.433, 8.18], [-3.942, 11.51, 9.875], [-0.016, 5.8, 9.894], [2.022, 7.008, 9.842], [-3.986, 5.67, 10.181], [-5.887, 7.158, 10.15], [-2.014, 6.99, 10.458], [0.442, 4.112, 11.455], [-3.912, 9.675, 11.436], [-2.046, 2.892, 11.786], [-6.233, 5.69, 12.001], [-4.343, 4.19, 12.192], [-5.733, 8.464, 12.279], [1.509, 5.605, 12.88], [-2.402, 8.39, 12.609], [-1.242, 5.595, 12.612], [-0.069, 1.12, 12.704], [-3.938, 6.322, 13.378], [0.043, 7.767, 13.51], [-4.101, 10.326, 13.703], [0.013, 3.398, 13.698], [-2.557, 4.236, 14.314], [-6.433, 6.872, 14.347], [-5.506, 4.178, 14.361], [-1.539, 1.336, 14.502], [-1.969, 7.035, 15.08], [-4.02, 8.255, 15.136], [0.006, 5.644, 15.088], [1.975, 4.059, 15.262], [-4.521, 5.596, 16.004], [-3.499, 2.752, 16.048], [-0.538, 2.708, 16.099], [-7.563, 5.534, 16.106], [-2.038, 9.112, 16.816], [1.967, 6.246, 16.906], [-6.04, 7.67, 16.883], [-1.986, 4.895, 16.785], [-4.541, 9.799, 17.646], [-0.526, 6.993, 17.635], [-3.509, 6.974, 17.632], [0.479, 4.162, 17.679], [-6.039, 5.55, 18.492], [-2.025, 2.739, 18.454], [-4.023, 4.152, 18.438], [-0.012, 1.281, 18.507], [-5.532, 8.396, 19.344], [-1.518, 5.568, 19.328], [-2.537, 8.395, 19.324], [1.461, 5.548, 19.372], [-4.027, 6.265, 20.121], [-0.033, 3.411, 20.15], [-4.039, 10.538, 20.149], [-0.01, 7.712, 20.116], [-6.538, 6.981, 20.958], [-2.53, 4.147, 20.926], [-5.529, 4.148, 20.906], [-1.529, 1.286, 20.94], [-4.048, 8.389, 21.768], [-0.018, 5.563, 21.785], [-2.033, 6.995, 21.755], [1.979, 4.12, 21.792], [-7.544, 5.599, 22.657], [-3.499, 2.715, 22.621], [-4.58, 5.544, 22.634], [-0.55, 2.667, 22.657]]}}], "notes_on_the_results": {"notes": ["in cells 1 and 2 the two interfaces together are rich in the semiconductor's anions, as the search could choose among a face's endings and add atoms; a real contact with fewer to draw on could have another barrier", "in 1 of its 2 cells the two crystals have mixed, so the interface isn't abrupt: the barrier there is that of the mixed layer found, and not of the contact's own crystal and face, and the interface energy includes the heat of that reaction, as far as this thin cell and short search let it go", "the search could add or remove atoms at the chemical potentials given, as if from a reservoir, and the interface energy includes what that gained; had the two crystals been their only source, with pure elements left over or the alloy's proportions shifted, the same cells would give 0.58 J/m², or less if those elements reacted in turn"]}, "run_times": ["structure search with the learned potential PET-MAD, 2 runs (156 to 198 atoms): 826 to 861 s each on 16 vCPUs (AMD EPYC, Intel Xeon).", "r²SCAN relaxation in our DFT code, 2 runs (156 to 198 atoms): 325 to 645 s each on 16 vCPUs (AMD EPYC, Intel Xeon).", "r²SCAN single point in our DFT code (198 atoms): 2,365 s on 16 vCPUs (Intel Xeon).", "r²SCAN single point in our DFT code (156 atoms): 214 s on 16 vCPUs (AMD EPYC)."]}